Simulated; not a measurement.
{"formula": "Ba3In2Ga4", "space_group": "P3m1", "property": "orbital make-up of the electronic states", "method": {"name": "r²SCAN, with Löwdin's projections of the states", "program": "our DFT code", "known_error": "In our tests on 61 crystals, our DFT code and VASP agreed within 0.05 eV on a centre and 1 point on a share nine times in ten, but another choice of orbitals often changes a share by 10 to 60% of itself, and typically moves a centre by 0.1 eV, or by 0.3 for an early metal's d and 0.7 for a metal's p."}, "notes": ["Our DFT code projects the states on free atoms' orbitals, made orthogonal by Löwdin's method, and our own script averages over energy, so counts and shares are approximate.", "A shell's centre is the mean energy of the middle 80% of its filled states, over all its element's atoms, and its marks are the means around their 10% and 90% points. Its count includes its share of the bonds, so a formally empty shell has one too.", "Energies are from the Fermi level, and states are counted down to −17 eV. A shell may have gaps between its marks, so its centre is a mean and needn't be a level. Weight in a distant band can pull a mark far out, and the centre too.", "Densities of states are of both spins, and are converged to about 5%, except beside narrow peaks and in dips. Those at the Fermi level are averaged over about 0.1 eV, so beside a steep edge they take in its tail.", "The rest of the states lies in shells that aren't named, such as most elements' outer s, or in no orbital, as between the atoms. Most metals' empty p shells aren't projected on, so their neighbours' counts and shares take in part of that weight.", "The empty d shell of Ba is projected on for the shares, and not for the counts.", "The d shell of Ba is wide enough to take in part of the neighbours' states, so its weight at the Fermi level can be too high.", "These states are calculated without spin–orbit coupling, which would split Ba 5p and In 5p."], "caution": "The crystal's structure or ground state is in some doubt; see the notes after the results.", "values": {"filled_shells": {"Ba 5p": {"electrons_per_atom": 6.0, "centre_eV": -13.84, "lower_mark_eV": -14.0, "upper_mark_eV": -13.6}, "In 5s": {"electrons_per_atom": 1.1, "centre_eV": -5.73, "lower_mark_eV": -7.8, "upper_mark_eV": -2.5}, "In 5p": {"electrons_per_atom": 2.5, "centre_eV": -2.04, "lower_mark_eV": -7.1, "upper_mark_eV": -0.4}, "Ga 4s": {"electrons_per_atom": 1.2, "centre_eV": -6.12, "lower_mark_eV": -7.9, "upper_mark_eV": -3.0}, "Ga 4p": {"electrons_per_atom": 2.5, "centre_eV": -1.97, "lower_mark_eV": -6.9, "upper_mark_eV": -0.5}}, "states_at_the_fermi_level_per_eV_per_atom": 0.39, "mean_states_per_eV_per_atom_in_ranges_from_the_fermi_level": {"−1.5 to 0 eV": 0.68, "−0.3 to 0 eV": 0.33, "0 to 0.3 eV": 0.46, "0 to 1.5 eV": 0.44}, "shares_at_the_fermi_level_percent": {"Ga 4p": 38, "Ba 5d": 34, "In 5p": 23, "Ga 4s": 1, "In 5s": 1, "the rest": 3}, "states_at_the_fermi_level_per_eV_per_atom_of_its_element": {"Ba 5d": 0.41, "In 5s": 0.01, "In 5p": 0.4, "Ga 4s": 0.011, "Ga 4p": 0.33}}, "structure": {"cell": {"a": 4.608, "c": 30.819}, "sites": [["Ba", "1a", 0, 0, 0], ["Ba", "1a", 0, 0, 0.1597], ["Ba", "1a", 0, 0, 0.3302], ["Ba", "1a", 0, 0, 0.49], ["Ba", "1a", 0, 0, 0.6602], ["Ba", "1a", 0, 0, 0.8196], ["In", "1b", "1/3", "2/3", 0.245], ["In", "1b", "1/3", "2/3", 0.5751], ["In", "1b", "1/3", "2/3", 0.9019], ["In", "1c", "2/3", "1/3", 0.9177], ["Ga", "1b", "1/3", "2/3", 0.0798], ["Ga", "1b", "1/3", "2/3", 0.4101], ["Ga", "1b", "1/3", "2/3", 0.7409], ["Ga", "1c", "2/3", "1/3", 0.0785], ["Ga", "1c", "2/3", "1/3", 0.245], ["Ga", "1c", "2/3", "1/3", 0.41], ["Ga", "1c", "2/3", "1/3", 0.5752], ["Ga", "1c", "2/3", "1/3", 0.7399]], "relaxed_in": "r²SCAN", "starting_structure": "a calculated one from the Alexandria database"}, "ground_state": {"method": "r²SCAN", "program": "our DFT code", "energy_above_hull_meV_per_atom": 52, "magnetic_order": "ferrimagnetic"}, "notes_on_the_results": {"notes": ["Within 1.5 eV of the Fermi level the density of states, per eV and atom and averaged over about 0.1 eV, is highest (1.28) at −0.65 eV. It stays above half of that from −1.03 to −0.43 eV. Within 1.5 eV of the Fermi level it is lowest (0.27) at the upper end of that range.", "The remaining notes are on the crystal's structure and ground state.", "DFT often gives a metal weak moments that the real one lacks, so this one's may not be real."]}, "run_times": {"this_property": ["Our DFT code, r²SCAN single point with density of states, 4 runs (18 atoms, 867-point k-mesh for the density of states, spin-polarised): from 17 min to 31 min (both of those: 588 k-points) on 16 vCPUs (Intel Xeon), summing to 1.7 h.", "Our DFT code, r²SCAN single point with density of states, 2 runs (18 atoms, 588 k-points, 867-point k-mesh for the density of states, spin-polarised): 14 to 19 min each on 32 vCPUs (Intel Xeon).", "Our DFT code, r²SCAN single point with density of states, with its SCF unconverged, 2 runs (18 atoms, 588 k-points, 867-point k-mesh for the density of states, spin-polarised): 19 to 21 min each on 16 vCPUs (Intel Xeon).", "Together these used 55 vCPU-hours.", "Of these, the runs added for the analysis of the shells (methods run: r²SCAN) used 25 vCPU-hours.", "Of these, the runs added for the analysis of the Fermi level (methods run: r²SCAN) used 30 vCPU-hours.", "A calculation may also rest on runs that weren't added for it."]}}